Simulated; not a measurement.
{"formula": "TlBr", "space_group": "Pm-3m", "property": "relaxed structure and ground state", "method": {"name": "optB86b-vdW", "program": "VASP 6.6.1", "in_general": "The crystal is relaxed with density functional theory in VASP, a plane-wave PAW code, using optB86b-vdW, a nonlocal van der Waals functional, with spin. DFT starts from a learned potential's guess (PET-MAD or PET-OMat) where that lies near the starting structure, and from the starting structure too where the guess goes far. A few collinear magnetic orders are tried wherever a moment survives, and the relaxation keeps the starting symmetry unless such an order lowers it. All this is at 0 K, for perfectly ordered crystals, without zero-point energy, spin–orbit coupling or a Hubbard U. VASP gives the energies, forces and stresses, and our own optimiser moves the atoms and the cell, with the stress corrected for the finite cutoff.", "caveats": ["Spin–orbit coupling, which is left out, may narrow this gap. In our tests on 202 insulators with thallium, pooled over methods from PBE and r²SCAN to hybrids and G₀W₀, it took 0.15 eV off the gap in the median, and up to 1.0."]}, "structure": {"cell": {"a": 3.963}, "sites": [["Tl", "1a", 0, 0, 0], ["Br", "1b", 0.5, 0.5, 0.5]], "relaxed_in": "optB86b-vdW", "starting_structure": "a measured one from the Crystallography Open Database", "before_relaxation": {"space_group": "Pm-3m", "cell": {"a": 3.98}, "sites": [["Tl", "1a", 0, 0, 0], ["Br", "1b", 0.5, 0.5, 0.5]]}}, "values": {"volume_Å3_per_atom": 31.12, "density_g_per_cm3": 7.59, "formation_energy_eV_per_atom": -0.852, "band_gap_eV": 1.82, "least_direct_gap_eV": 1.82, "magnetic_order": "none"}, "measured": ["Measured at an unlisted temperature: a = 3.980 Å (Wyckoff, Crystal Structures, volume 1, 1963; COD 9008825). The relaxed volume is 1.3% smaller."], "notes_on_the_results": {"notes": ["Relaxed TlBr: space group Pm-3m, 2 atoms in the primitive cell, 31.12 Å³ per atom, 7.59 g/cm³", "Neighbours: Tl has 8 Br at 3.43 Å [TlBr₈ cube]. Br has 8 Tl at 3.43 Å. The shortest Tl–Tl distance is 3.96 Å.", "Formation energy: −0.852 eV per atom, from hcp Tl (space group P6_3/mmc) and solid Br₂ (space group Cmce).", "Magnetism: no moments survive from a start with parallel spins.", "Band gap (optB86b-vdW): 1.82 eV, direct, at X. Spin–orbit coupling, which is left out, may narrow this gap. In our tests on 202 insulators with thallium, pooled over methods from PBE and r²SCAN to hybrids and G₀W₀, it took 0.15 eV off the gap in the median, and up to 1.0."]}, "run_times": {"this_calculation": ["VASP, optB86b-vdW single point (2 atoms, 5×5×5 k-mesh, spin-polarised, light settings): 96 s on 16 vCPUs (AMD EPYC).", "The learned potential PET-OMat, finite-difference Hessian to precondition DFT's relaxation, 2 runs (2 atoms): 7 to 8 s each on 4 vCPUs (AMD EPYC).", "VASP, optB86b-vdW relaxation, 2 runs (2 atoms): 35 s (500 k-points, 3 steps) and 42 s (5×5×5 k-mesh, 4 steps) on 16 vCPUs (AMD EPYC).", "VASP, optB86b-vdW single point with band energies (2 atoms, 128 k-points, bands at 49 k-points): 19 s on 16 vCPUs (AMD EPYC).", "Together these used 52 vCPU-minutes."]}}